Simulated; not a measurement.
{"formula": "Cs2CdFe(CN)6", "space_group": "Fm-3m", "property": "band gap under pressure", "method": {"name": "r²SCAN, from cells of slightly less and more volume with the shape and atoms relaxed, at 0 K", "program": "dft", "known_error": "In our tests of r²SCAN on nine mostly stiff crystals without moments, the gap's dE/d ln V was on average 1.0 eV from the measured one and its dE/dP 7 meV per GPa, though a soft crystal's error per GPa can be many times that."}, "notes": ["The remaining notes are on the crystal's structure and ground state.", "The gap in r²SCAN is typically 20 to 30% too narrow, by our tests."], "caution": "Some of these results are doubtful; see the notes after them.", "values": {"gap_slope_with_pressure_meV_per_GPa": null, "gap_slope_with_log_volume_eV": null, "least_direct_gap_slope_with_log_volume_eV": -6.35, "hydrostatic_bulk_modulus_GPa": 54.2}, "structure": {"cell": {"a": 10.711}, "sites": [["Cs", "8c", 0.25, 0.25, 0.25], ["Cd", "4a", 0, 0, 0], ["Fe", "4b", 0.5, 0.5, 0.5], ["C", "24e", 0.325, 0, 0], ["N", "24e", 0.216, 0, 0]], "relaxed_in": "r²SCAN", "starting_structure": "a calculated one from the Materials Project"}, "ground_state": {"method": "r²SCAN", "program": "dft", "energy_above_hull_meV_per_atom": 12, "band_gap_eV": 4.71, "magnetic_order": "none"}, "notes_on_the_results": {"notes": ["With 2% less and more volume (steps of 0.02 in ln V), and the shape and atoms relaxed, the pressure changes by +1.14 and −1.03 GPa, which is a bulk modulus of 54.2 GPa.", "The r²SCAN gap changes by +70 meV when squeezed and by −110 meV when stretched. Those make no single slope, as the bottom of the conduction bands moves to another k-point when stretched. The squeezed side alone gives a dE/d ln V of −3.51 eV and the stretched side −5.48, and neither counts as a result.", "The least direct gap changes by +126 meV when squeezed and by −127 meV when stretched, so its dE/d ln V is −6.35 eV and its dE/dP is 117.0 meV per GPa."]}, "run_times": {"this_property": ["r²SCAN relaxation in a fixed cell, 3 runs (16 atoms, 5×5×5 k-mesh): from 8 s to 9 s (both of those: 4 steps) on 16 vCPUs (AMD EPYC), summing to 26 s.", "r²SCAN single point with band energies, 3 runs (16 atoms, 3×3×3 k-mesh, bands at 11 k-points): 8 to 10 s each on 4 vCPUs (AMD EPYC), summing to 28 s.", "Together these used 8.8 vCPU-minutes."]}}